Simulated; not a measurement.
{"material": "P4₂/mnm TaO₂(100) on P6₃/mmc Nb₂AlC(0001)", "family": "joints between two conductors", "design": {"substrate": "Nb2AlC", "film": "TaO2", "fit": 1}, "method": "One abrupt interface between two stoichiometric slabs in vacuum, at 0 K, with the film strained to the substrate. Indices are on the axes of each space group's standard setting. Each crystal was relaxed beforehand in r²SCAN+rVV10 in VASP. The learned potential PET-MAD ranked its faces and endings, and with D3 chose the arrangement, and but for magnetic metals and some other magnets set the film's thinning and inner displacements and each slab's far face, which DFT holds as they are. r²SCAN+rVV10 in our DFT code (PAW, 480 eV, dipole correction) relaxed up to 6 Å on each side of the interface, and the same atoms of each slab alone, for up to three pairs of endings. The values are those of the pair with the highest work of separation less the cost of its two cuts, which is the potential's less what the bare slabs gain in DFT.", "check_against_measurements": {"summary": "The works were compared with published values for 30 pairs. The 6 pairs of solid elements, whose values rest on estimated surface energies, were 0.27 J/m² off (root mean square), but the 24 of a metal on a carbide, nitride or boride, mostly measured as liquid drops and then raised by 28% (the median by which the solid metals' calculated surface energies exceed their liquids' measured surface tensions), were 1.3 J/m² too high on average, and their differences hardly beat predicting none (1.15 against 1.26 J/m²). The work functions of 41 faces, nearly all of elements, were 0.31 eV off, and 0.11 eV too low on average. Works between other compounds, and the distance, are unchecked. About a fifth of the library was added after this comparison: most of its magnets, ordered alloys and semimetals, every crystal of over 24 atoms, and those with Pr, Nd or a noble gas.", "properties": {"work of separation": {"bar": "missed, with an error in a change of 1.18 J/m², against a bar of 0.45 and 1.44 for predicting no change", "least_change_taken_as_resolved": "1.45 J/m²"}, "contact potential": {"bar": "missed, with an error in a change of 0.41 eV, against a bar of 0.30 and 0.82 for predicting no change", "least_change_taken_as_resolved": "0.45 eV"}}}, "warnings": ["Nothing tests how far the two crystals would react in time, or whether this interface could be grown. Other faces, endings or oxygen contents can give very different values."], "substrate": {"formula": "Nb2AlC", "space_group": "P6_3/mmc", "lattice_lengths_A": [3.097, 3.097, 13.922], "face": "(0001)", "cells_in_the_ending": 1, "outer_planes_before_relaxing": "Nb, C at 1.3 Å, Nb at 2.5 Å", "on_the_relaxed_bare_face": "each element's outermost atom lies at a depth of 0.0 Å for Nb, 1.2 Å for C and 4.7 Å for Al", "bare_work_function_eV": 4.83}, "film": {"formula": "TaO2", "space_group": "P4_2/mnm", "lattice_lengths_A": [4.948, 4.948, 2.853], "face": "(100)", "cells_in_the_ending": 1, "outer_planes_before_relaxing": "O, Ta at 1.1 Å, O at 2.1 Å, O at 2.5 Å", "on_the_relaxed_bare_face": "each element's outermost atom lies at a depth of 0.0 Å for O and 1.2 Å for Ta", "note": "The lattice lengths are the unstrained crystal's, and the bare levels the strained film's.", "bare_work_function_eV": 4.74}, "fit": "8 cells of TaO₂(100) on 13 of Nb₂AlC(0001), with [001] along [7-5-20], in 108.0 Å² and 224 atoms; the film is strained by −2.2% and −2.3% in the plane and +2.8% along its normal", "values": {"work_of_separation_J_per_m2": 3.01, "shortest_distance_across_A": 2.07, "contact_potential_eV": -0.09}, "standard_errors": {}, "definitions": {"work_of_separation_J_per_m2": "The energy to part the interface into two relaxed slabs, with the film still strained.", "shortest_distance_across_A": "The shortest distance between an atom of the substrate and one of the film.", "contact_potential_eV": "The film's work function less the substrate's, on the bare faces that join."}, "search": ["the learned potential PET-MAD, with D3's dispersion, relaxed 32 placings of 2 pairs of endings, and has a work of separation of 3.10 J/m² for this one", "Nb₂AlC ends, before relaxing and in one cell of its face, in Nb, C at 1.3 Å, Nb at 2.5 Å", "TaO₂ ends, before relaxing and in one cell of its face, in O, Ta at 1.1 Å, O at 2.1 Å, O at 2.5 Å"], "other_endings": ["in the same DFT with Nb₂AlC ending in Al, Nb at 2.2 Å, which ranks 1.04 J/m² behind: contact potential +0.53 eV and work of separation 1.95 J/m², with a bare work function of 4.21 eV for Nb₂AlC and O–Al nearest across (its joined cell's furthest atom, of O, moved 0.67 Å)"], "bonding": "shortest distance across 2.07 Å (O–Nb, the film's atom first); contacts within 1.17 times their covalent radii and 0.7 Å of both atoms' shortest: O–Nb 13.9 per nm² at 2.07–2.54 Å, Ta–Nb 7.4 per nm² at 2.74–3.08 Å", "structure": {"cell_A": [[-3.097, 10.727, 0.0], [-7.741, -8.045, 0.0], [0.0, 0.0, 40.32]], "symbols": "Al Nb C Nb Al Nb C Nb Al Nb C Nb Al Nb C Nb Al Nb C Nb Al Nb C Nb Al Nb C Nb Al Nb C Nb Al Nb C Nb Al Nb C Nb Al Nb C Nb Al Nb C Nb Al Nb C Nb Al Nb C Nb Al Nb C Nb Al Nb C Nb Al Nb C Nb Al Nb C Nb Al Nb C Nb Al Nb C Nb Al Nb C Nb Al Nb C Nb Al Nb C Nb Al Nb C Nb Al Nb C Nb Al Nb C Nb O Ta O O Ta O O Ta O O Ta O O Ta O O Ta O O Ta O O Ta O O Ta O O Ta O O Ta O O Ta O O Ta O O Ta O O Ta O O Ta O O Ta O O Ta O O Ta O O Ta O O Ta O O Ta O O Ta O O Ta O O Ta O O Ta O O Ta O O Ta O O Ta O O Ta O O Ta O O Ta O O Ta O O Ta O O Ta O O Ta O O Ta O O Ta O O Ta O O Ta O", "substrate_atoms": 104, "positions_from_the_learned_potential_A": [[-6.19, -3.58, 7.42], [-4.65, -4.47, 9.64], [-6.19, -5.36, 10.87], [-6.19, -3.58, 12.13], [-4.64, -4.47, 14.36], [-6.17, -3.59, 16.57], [-6.13, -5.41, 17.81], [-4.6, -4.51, 19.16], [-7.74, -0.9, 7.42], [-6.19, -1.79, 9.64], [-7.74, -2.68, 10.87], [-7.74, -0.89, 12.13], [-6.19, -1.79, 14.36], [-7.74, -0.88, 16.6], [-7.7, -2.74, 17.77], [-6.23, -1.85, 19.11], [-9.29, 1.79, 7.42], [-7.74, 0.89, 9.64], [-9.29, 0.0, 10.87], [-9.29, 1.79, 12.13], [-7.74, 0.89, 14.36], [-9.29, 1.76, 16.62], [-9.3, -0.01, 17.93], [-7.74, 0.86, 19.19], [-4.64, -0.9, 7.42], [-3.1, -1.79, 9.64], [-4.65, -2.68, 10.87], [-4.64, -0.89, 12.13], [-3.1, -1.79, 14.36], [-4.66, -0.88, 16.61], [-4.68, -2.73, 17.87], [-3.22, -1.69, 19.07], [-6.19, 1.79, 7.42], [-4.65, 0.89, 9.64], [-6.19, 0.0, 10.87], [-6.19, 1.79, 12.13], [-4.64, 0.89, 14.36], [-6.2, 1.77, 16.62], [-6.2, -0.05, 17.91], [-4.64, 1.03, 19.03], [-7.74, 4.47, 7.42], [-6.19, 3.57, 9.64], [-7.74, 2.68, 10.87], [-7.74, 4.47, 12.13], [-6.19, 3.58, 14.36], [-7.72, 4.44, 16.59], [-7.73, 2.65, 17.89], [-6.17, 3.66, 19.05], [-3.09, 1.79, 7.42], [-1.55, 0.89, 9.64], [-3.1, 0.0, 10.87], [-3.1, 1.79, 12.13], [-1.55, 0.89, 14.36], [-3.1, 1.81, 16.56], [-3.08, 0.07, 17.82], [-1.59, 0.91, 19.14], [-4.64, 4.47, 7.42], [-3.1, 3.57, 9.64], [-4.65, 2.68, 10.87], [-4.64, 4.47, 12.13], [-3.1, 3.58, 14.36], [-4.62, 4.49, 16.58], [-4.6, 2.78, 17.82], [-3.05, 3.58, 19.23], [-6.19, 7.15, 7.42], [-4.65, 6.26, 9.64], [-6.19, 5.36, 10.87], [-6.19, 7.15, 12.13], [-4.64, 6.26, 14.36], [-6.2, 7.19, 16.59], [-6.19, 5.4, 17.79], [-4.69, 6.3, 19.04], [-7.74, -6.26, 7.42], [-9.29, 3.57, 9.64], [-0.0, 0.0, 10.87], [-7.74, -6.26, 12.13], [-9.29, 3.58, 14.36], [-7.73, -6.28, 16.57], [-0.05, -0.03, 17.84], [-9.35, 3.48, 19.05], [-1.54, 4.47, 7.42], [-7.74, -4.47, 9.64], [-1.55, 2.68, 10.87], [-1.55, 4.47, 12.13], [-7.74, -4.47, 14.36], [-1.55, 4.45, 16.58], [-1.58, 2.64, 17.81], [-7.69, -4.6, 19.01], [-3.09, 7.15, 7.42], [-9.29, -1.79, 9.64], [-3.1, 5.36, 10.87], [-3.1, 7.15, 12.13], [-9.29, -1.79, 14.36], [-3.09, 7.16, 16.63], [-3.12, 5.33, 17.88], [-9.2, -1.92, 19.02], [-1.54, -0.9, 7.42], [-3.1, 8.94, 9.64], [-4.65, 8.05, 10.87], [-1.55, -0.89, 12.13], [-3.1, 8.94, 14.36], [-1.56, -0.89, 16.6], [-4.68, 8.09, 17.87], [-3.12, 8.88, 19.18], [-7.3, -5.07, 32.9], [-8.11, -3.85, 31.63], [-4.34, -4.21, 30.96], [-6.91, -3.5, 30.21], [-5.36, -4.5, 29.2], [-4.6, -2.84, 28.25], [-6.57, -4.86, 27.71], [-8.05, -3.83, 26.68], [-4.14, -4.14, 25.74], [-6.82, -3.46, 25.2], [-5.37, -4.36, 24.16], [-4.57, -2.81, 23.22], [-6.64, -4.68, 22.68], [-8.14, -3.61, 21.54], [-4.34, -4.39, 21.16], [-9.62, 2.98, 32.9], [-7.34, -6.53, 31.63], [-6.67, 3.83, 30.96], [-6.13, -6.18, 30.21], [-7.68, 3.54, 29.2], [-6.92, 5.21, 28.25], [-8.89, 3.18, 27.71], [-7.28, -6.52, 26.68], [-6.48, 3.88, 25.76], [-5.98, -6.12, 25.14], [-7.66, 3.53, 24.14], [-7.01, 5.19, 23.44], [-8.95, 3.38, 22.6], [-7.26, -6.16, 21.54], [-6.51, 3.62, 21.12], [-4.98, 4.32, 32.9], [-5.79, 5.54, 31.63], [-2.02, 5.17, 30.96], [-4.59, 5.88, 30.21], [-3.03, 4.88, 29.2], [-2.28, 6.55, 28.25], [-4.25, 4.52, 27.71], [-5.73, 5.55, 26.68], [-1.82, 5.2, 25.7], [-4.43, 5.89, 25.16], [-3.03, 4.74, 24.13], [-2.39, 6.5, 23.34], [-4.31, 4.36, 22.63], [-5.69, 5.4, 21.52], [-2.15, 5.36, 20.88], [-8.85, 0.3, 32.9], [-9.66, 1.52, 31.63], [-5.89, 1.15, 30.96], [-8.46, 1.86, 30.21], [-6.9, 0.86, 29.2], [-6.15, 2.53, 28.25], [-8.12, 0.5, 27.71], [-9.6, 1.53, 26.68], [-5.71, 1.2, 25.76], [-8.31, 1.9, 25.15], [-6.81, 0.72, 24.18], [-6.24, 2.46, 23.38], [-8.18, 0.62, 22.74], [-9.29, 1.72, 21.46], [-5.75, 0.95, 20.85], [-4.2, 1.64, 32.9], [-5.02, 2.86, 31.63], [-1.25, 2.49, 30.96], [-3.81, 3.2, 30.21], [-2.26, 2.2, 29.2], [-1.5, 3.87, 28.25], [-3.47, 1.84, 27.71], [-4.95, 2.87, 26.68], [-1.01, 2.54, 25.66], [-3.75, 3.18, 25.17], [-2.24, 2.22, 24.12], [-1.57, 3.87, 23.1], [-3.48, 1.69, 22.62], [-4.84, 2.67, 21.5], [-1.3, 2.66, 20.56], [-8.07, -2.38, 32.9], [-8.89, -1.16, 31.63], [-5.12, -1.53, 30.96], [-7.68, -0.82, 30.21], [-6.13, -1.82, 29.2], [-5.37, -0.15, 28.25], [-7.34, -2.18, 27.71], [-8.83, -1.15, 26.68], [-4.91, -1.47, 25.71], [-7.61, -0.81, 25.19], [-6.12, -1.82, 24.13], [-5.35, -0.18, 23.17], [-7.43, -2.02, 22.62], [-8.91, -0.98, 21.6], [-4.87, -1.7, 20.71], [-3.43, -1.04, 32.9], [-4.24, 0.18, 31.63], [-0.47, -0.19, 30.96], [-3.04, 0.52, 30.21], [-1.49, -0.48, 29.2], [-0.73, 1.19, 28.25], [-2.7, -0.84, 27.71], [-4.18, 0.19, 26.68], [-0.27, -0.11, 25.73], [-2.95, 0.55, 25.17], [-1.48, -0.33, 24.13], [-0.79, 1.19, 23.03], [-2.61, -1.0, 22.65], [-4.03, -0.01, 21.56], [-0.03, 0.08, 20.57], [-5.75, 7.0, 32.9], [-3.47, -2.51, 31.63], [-2.8, 7.85, 30.96], [-2.26, -2.16, 30.21], [-3.81, 7.56, 29.2], [-3.05, 9.23, 28.25], [-5.02, 7.21, 27.71], [-3.41, -2.49, 26.68], [-2.61, 7.88, 25.78], [-2.11, -2.1, 25.14], [-3.79, 7.58, 24.16], [-3.13, 9.23, 23.52], [-4.99, 7.01, 22.69], [-3.26, -2.7, 21.6], [-2.78, 8.28, 21.23]], "relaxed_positions_A": [[-6.19, -3.58, 7.42], [-4.65, -4.47, 9.64], [-6.19, -5.36, 10.87], [-6.19, -3.58, 12.13], [-4.64, -4.47, 14.36], [-6.19, -3.59, 16.58], [-6.14, -5.41, 17.82], [-4.62, -4.52, 19.16], [-7.74, -0.9, 7.42], [-6.19, -1.79, 9.64], [-7.74, -2.68, 10.87], [-7.74, -0.89, 12.13], [-6.19, -1.79, 14.36], [-7.74, -0.87, 16.6], [-7.71, -2.73, 17.8], [-6.22, -1.83, 19.08], [-9.29, 1.79, 7.42], [-7.74, 0.89, 9.64], [-9.29, 0.0, 10.87], [-9.29, 1.79, 12.13], [-7.74, 0.89, 14.36], [-9.28, 1.76, 16.63], [-9.29, -0.01, 17.95], [-7.72, 0.88, 19.19], [-4.64, -0.9, 7.42], [-3.1, -1.79, 9.64], [-4.65, -2.68, 10.87], [-4.64, -0.89, 12.13], [-3.1, -1.79, 14.36], [-4.66, -0.88, 16.6], [-4.67, -2.72, 17.86], [-3.2, -1.68, 19.05], [-6.19, 1.79, 7.42], [-4.65, 0.89, 9.64], [-6.19, 0.0, 10.87], [-6.19, 1.79, 12.13], [-4.64, 0.89, 14.36], [-6.2, 1.79, 16.61], [-6.2, -0.04, 17.88], [-4.65, 1.01, 19.0], [-7.74, 4.47, 7.42], [-6.19, 3.57, 9.64], [-7.74, 2.68, 10.87], [-7.74, 4.47, 12.13], [-6.19, 3.58, 14.36], [-7.73, 4.46, 16.59], [-7.72, 2.66, 17.88], [-6.18, 3.65, 19.06], [-3.09, 1.79, 7.42], [-1.55, 0.89, 9.64], [-3.1, 0.0, 10.87], [-3.1, 1.79, 12.13], [-1.55, 0.89, 14.36], [-3.09, 1.83, 16.57], [-3.1, 0.07, 17.8], [-1.56, 0.9, 19.12], [-4.64, 4.47, 7.42], [-3.1, 3.57, 9.64], [-4.65, 2.68, 10.87], [-4.64, 4.47, 12.13], [-3.1, 3.58, 14.36], [-4.62, 4.49, 16.58], [-4.61, 2.76, 17.83], [-3.03, 3.57, 19.23], [-6.19, 7.15, 7.42], [-4.65, 6.26, 9.64], [-6.19, 5.36, 10.87], [-6.19, 7.15, 12.13], [-4.64, 6.26, 14.36], [-6.21, 7.17, 16.6], [-6.19, 5.39, 17.8], [-4.7, 6.3, 19.04], [-7.74, -6.26, 7.42], [-9.29, 3.57, 9.64], [-0.0, 0.0, 10.87], [-7.74, -6.26, 12.13], [-9.29, 3.58, 14.36], [-7.74, -6.28, 16.57], [-0.03, -0.02, 17.84], [-9.33, 3.49, 19.08], [-1.54, 4.47, 7.42], [-7.74, -4.47, 9.64], [-1.55, 2.68, 10.87], [-1.55, 4.47, 12.13], [-7.74, -4.47, 14.36], [-1.56, 4.47, 16.61], [-1.56, 2.65, 17.82], [-7.69, -4.6, 19.03], [-3.09, 7.15, 7.42], [-9.29, -1.79, 9.64], [-3.1, 5.36, 10.87], [-3.1, 7.15, 12.13], [-9.29, -1.79, 14.36], [-3.08, 7.15, 16.63], [-3.12, 5.35, 17.91], [-9.18, -1.91, 19.06], [-1.54, -0.9, 7.42], [-3.1, 8.94, 9.64], [-4.65, 8.05, 10.87], [-1.55, -0.89, 12.13], [-3.1, 8.94, 14.36], [-1.56, -0.89, 16.58], [-4.68, 8.1, 17.84], [-3.16, 8.91, 19.15], [-7.29, -5.11, 32.93], [-8.11, -3.89, 31.66], [-4.34, -4.26, 30.99], [-6.9, -3.55, 30.24], [-5.35, -4.55, 29.23], [-4.59, -2.88, 28.28], [-6.56, -4.91, 27.74], [-8.04, -3.88, 26.71], [-4.13, -4.19, 25.75], [-6.79, -3.52, 25.23], [-5.35, -4.43, 24.17], [-4.61, -2.86, 23.24], [-6.65, -4.73, 22.73], [-8.11, -3.65, 21.58], [-4.3, -4.41, 21.2], [-9.61, 2.93, 32.93], [-7.33, -6.58, 31.66], [-6.66, 3.78, 30.99], [-6.12, -6.23, 30.24], [-7.67, 3.49, 29.23], [-6.91, 5.16, 28.28], [-8.88, 3.14, 27.74], [-7.27, -6.56, 26.71], [-6.46, 3.85, 25.76], [-5.98, -6.17, 25.18], [-7.67, 3.46, 24.18], [-7.03, 5.12, 23.43], [-8.99, 3.32, 22.7], [-7.26, -6.21, 21.54], [-6.44, 3.6, 21.11], [-4.97, 4.27, 32.93], [-5.78, 5.49, 31.66], [-2.01, 5.13, 30.99], [-4.58, 5.84, 30.24], [-3.03, 4.83, 29.23], [-2.27, 6.5, 28.28], [-4.24, 4.48, 27.74], [-5.72, 5.5, 26.71], [-1.79, 5.16, 25.68], [-4.43, 5.85, 25.19], [-3.04, 4.72, 24.14], [-2.42, 6.47, 23.32], [-4.34, 4.29, 22.68], [-5.68, 5.37, 21.56], [-2.15, 5.3, 20.88], [-8.84, 0.25, 32.93], [-9.65, 1.47, 31.66], [-5.88, 1.1, 30.99], [-8.45, 1.81, 30.24], [-6.9, 0.81, 29.23], [-6.14, 2.48, 28.28], [-8.11, 0.45, 27.74], [-9.59, 1.48, 26.71], [-5.68, 1.16, 25.72], [-8.3, 1.84, 25.19], [-6.84, 0.67, 24.18], [-6.27, 2.4, 23.35], [-8.24, 0.58, 22.77], [-9.34, 1.71, 21.49], [-5.82, 0.91, 20.81], [-4.2, 1.59, 32.93], [-5.01, 2.81, 31.66], [-1.24, 2.44, 30.99], [-3.8, 3.15, 30.24], [-2.25, 2.15, 29.23], [-1.49, 3.82, 28.28], [-3.46, 1.79, 27.74], [-4.95, 2.82, 26.71], [-0.98, 2.49, 25.66], [-3.74, 3.17, 25.21], [-2.25, 2.21, 24.16], [-1.6, 3.81, 23.1], [-3.47, 1.6, 22.71], [-4.8, 2.54, 21.54], [-1.3, 2.61, 20.59], [-8.07, -2.43, 32.93], [-8.88, -1.21, 31.66], [-5.11, -1.58, 30.99], [-7.67, -0.87, 30.24], [-6.12, -1.87, 29.23], [-5.36, -0.2, 28.28], [-7.33, -2.23, 27.74], [-8.82, -1.2, 26.71], [-4.91, -1.51, 25.73], [-7.6, -0.85, 25.22], [-6.11, -1.87, 24.18], [-5.42, -0.26, 23.14], [-7.43, -2.07, 22.7], [-8.88, -1.07, 21.65], [-4.89, -1.78, 20.69], [-3.42, -1.09, 32.93], [-4.23, 0.13, 31.66], [-0.46, -0.24, 30.99], [-3.03, 0.47, 30.24], [-1.48, -0.53, 29.23], [-0.72, 1.14, 28.28], [-2.69, -0.89, 27.74], [-4.17, 0.14, 26.71], [-0.25, -0.18, 25.73], [-2.93, 0.51, 25.21], [-1.47, -0.35, 24.15], [-0.81, 1.15, 23.08], [-2.62, -1.04, 22.73], [-4.07, -0.08, 21.59], [-0.12, 0.02, 20.61], [-5.74, 6.96, 32.93], [-3.46, -2.55, 31.66], [-2.79, 7.81, 30.99], [-2.25, -2.21, 30.24], [-3.8, 7.52, 29.23], [-3.04, 9.18, 28.28], [-5.01, 7.16, 27.74], [-3.4, -2.54, 26.71], [-2.6, 7.84, 25.77], [-2.12, -2.14, 25.18], [-3.81, 7.54, 24.19], [-3.18, 9.18, 23.45], [-5.05, 6.97, 22.75], [-3.27, -2.66, 21.62], [-2.75, 8.19, 21.13]], "largest_force_eV_per_A": 0.073}, "run_times": ["structure search with the learned potential PET-MAD and D3 (224 atoms): 444 s on 16 vCPUs (AMD EPYC).", "r²SCAN+rVV10 relaxation of a slab in our DFT code, 5 runs (104 to 224 atoms): 82 to 1,521 s each on 16 vCPUs (AMD EPYC, Intel Xeon).", "r²SCAN+rVV10 single point of a slab in our DFT code, 2 runs (224 atoms): 293 to 316 s each on 60 vCPUs (AMD EPYC).", "r²SCAN+rVV10 single point of a slab in our DFT code, 3 runs (104 to 120 atoms): 85 to 340 s each on 16 vCPUs (AMD EPYC, Intel Xeon)."]}